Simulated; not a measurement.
{"formula": "Zr3Pd2N", "space_group": "Cmmm", "property": "relaxed structure and formation energy", "method": {"name": "r²SCAN", "program": "dft", "known_error": "On alloys and other crystals with few anions or none in our tests, it missed measured formation enthalpies by 0.05 eV per atom and volumes by 1.5% on average. Its competing phases and elements may have used any of our builds. Put on one zero, their energies agreed within 0.13 meV per atom in nine of ten, but about one magnetic run in fifty ended in another state."}, "notes": ["A learned potential took the relaxation's first steps, and DFT finished it. No distortion of lower symmetry was looked for, except any that an order of spins or orbitals brings, so the crystal may be unstable against one.", "The hull is built from a list of measured and predicted phases of these elements, in the same method. Most of those were relaxed by a learned potential and then loosely by DFT, which in a few left the potential's cell as it was.", "In our tests the cohesive energies of 22 transition metals missed by 0.4 eV per atom on average, and a compound carries its elements' errors in proportion.", "The states at the Fermi level are averaged over about 0.1 eV.", "A label such as Zr1 counts that element's sites, in the structure's order.", "Our list of phases has no other structure of this formula, so none was compared."], "structure": {"cell": {"a": 4.595, "b": 13.205, "c": 3.281}, "sites": [["Zr", "2a", 0, 0, 0], ["Zr", "4j", 0, 0.3785, 0.5], ["Pd", "4i", 0, 0.1968, 0], ["N", "2b", 0.5, 0, 0]], "relaxed_in": "r²SCAN", "before_relaxation": {"source": "a calculated one from the Alexandria database", "space_group": "Cmmm", "cell": {"a": 4.61, "b": 13.424, "c": 3.284}, "sites": [["Zr", "2a", 0, 0, 0], ["Zr", "4j", 0, 0.38, 0.5], ["Pd", "4i", 0, 0.1965, 0], ["N", "2b", 0.5, 0, 0]]}}, "values": {"formation_energy_eV_per_atom": -1.026, "energy_above_hull_meV_per_atom": 93, "cohesive_energy_eV_per_atom": 6.04, "band_gap_eV": 0.0, "states_at_fermi_level_per_eV_per_atom": 0.64, "unenhanced_sommerfeld_coefficient_mJ_per_K2_per_mol_of_atoms": 1.51, "density_g_per_cm3": 8.35, "volume_Å3_per_atom": 16.59, "magnetic_order": "none", "dimensions_of_bonding": 3, "is_polar": false, "nearest_neighbours_Å": {"Zr–N": 2.29, "Zr–Pd": 2.6}, "neighbours": {"Zr1": "2 N at 2.30 Å (180° apart), 2 Pd at 2.60 Å and 10 Zr (8 at 3.25 and 2 at 3.28 Å)", "Zr2": "2 N at 2.29 Å (91° apart), 6 Pd (2 at 2.91 and 4 at 2.99 Å) and 7 Zr (1 at 3.21, 4 at 3.25 and 2 at 3.28 Å)", "Pd": "7 Zr (1 at 2.60, 2 at 2.91 and 4 at 2.99 Å) and 4 Pd (2 at 2.69 and 2 at 3.28 Å)", "N": "6 Zr (4 at 2.29 and 2 at 2.30 Å) [NZr₆ octahedron]"}, "lowest_mixture_of_other_formulas": [{"formula": "Zr3PdN", "space_group": "Cmcm", "share_of_atoms": 0.667, "formation_energy_eV_per_atom": -1.145, "structure_is_from": "Alexandria"}, {"formula": "ZrPd3", "space_group": "P6_3/mmc", "share_of_atoms": 0.267, "formation_energy_eV_per_atom": -0.847, "structure_is_from": "the Materials Project"}, {"formula": "ZrN", "space_group": "P6_3/mmc", "share_of_atoms": 0.067, "formation_energy_eV_per_atom": -1.953, "structure_is_from": "our own calculations"}], "energy_above_that_mixture_meV_per_atom": 93}, "notes_on_the_results": {"notes": ["The formation energy is relative to ω-Zr (lower in r²SCAN than its usual form), fcc Pd (ferromagnetic in r²SCAN, unlike the real metal; the moments lower that metal by about 10 meV per Pd atom) and N₂ molecules.", "The ZrN in the mixture lies 16 meV per atom below a measured form, which is in space group Fm-3m (COD 1538058).", "No lower state came from starting with parallel or opposed spins."]}, "run_times": {"relaxation_and_ground_state": ["The learned potential PET-MAD, first guess at the structure, which DFT may not use (6 atoms): 14 s on 4 vCPUs (AMD EPYC).", "r²SCAN single point, 11 runs: from 7 s (6 atoms, 320 k-points, light settings) to 33 s (12 atoms, 160 k-points, spin-polarised, light settings) on 4 vCPUs, summing to 2.8 min.", "r²SCAN single point, 2 runs (12 atoms, 192 k-points, spin-polarised, light settings): 15 to 19 s each on 16 vCPUs (AMD EPYC).", "r²SCAN relaxation (6 atoms, 384 k-points, 7 steps): 24 s on 4 vCPUs (Intel Xeon).", "r²SCAN relaxation (6 atoms, 864 k-points, 5 steps): 9 s on 16 vCPUs (AMD EPYC).", "r²SCAN single point with band energies (6 atoms, 432 k-points, bands at 358 k-points): 8 s on 16 vCPUs (AMD EPYC).", "Together these used 27 vCPU-minutes."]}}